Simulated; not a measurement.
{"formula": "Ca2GaGeP", "space_group": "P2_1/m", "property": "band gap", "method": {"name": "HSE06, without phonons or spin–orbit coupling, but for the values that name the coupling", "program": "dft"}, "notes": ["HSE06's band edges were sought on its k-mesh, at points where the ground state's bands lie at or near their edges, and where its own levels pointed to a narrower gap. So a place that symmetry doesn't fix is usually taken from those bands, and is only rough.", "Coordinates of k are in the reciprocal axes of the conventional cell."], "structure": {"cell": {"a": 7.187, "b": 4.098, "c": 8.721, "beta": 106.81}, "sites": [["Ca", "2e", 0.1724, 0.25, 0.3989], ["Ca", "2e", 0.229, 0.25, 0.969], ["Ga", "2e", 0.4988, 0.25, 0.7282], ["Ge", "2e", 0.6996, 0.25, 0.3042], ["P", "2e", 0.8285, 0.25, 0.8225]], "relaxed_in": "r²SCAN+rVV10", "starting_structure": "a calculated one from the Alexandria database"}, "values": {"band_gap_eV": 0.33, "gap_type": "indirect", "valence_top_at": "Γ", "conduction_bottom_at": "near k = (0.27, 0.46, −0.15)", "least_direct_gap_eV": 1.03, "least_direct_gap_at": "Γ", "band_gap_with_spin_orbit_eV": 0.33}, "ground_state": {"method": "r²SCAN+rVV10", "program": "dft", "energy_above_hull_meV_per_atom": 70, "band_gap_eV": 0.06, "magnetic_order": "none"}, "notes_on_the_results": {"notes": ["Spin–orbit coupling doesn't change the gap in r²SCAN on this structure, and so is taken not to change HSE06's."], "on_the_method": {"known_error": "In our tests on 27 semiconductors to which it gave under 1 eV, HSE06 missed the measured gap by 0.2 eV on average."}}, "run_times": {"this_property": ["HSE06 single point with band energies (10 atoms, 72 k-points, bands at 5 k-points): 38 s on 16 vCPUs (AMD EPYC).", "r²SCAN single point, 2 runs (10 atoms): 7 s (36 k-points) and 16 s (168 k-points) on 4 vCPUs (AMD EPYC).", "r²SCAN single point with band energies (10 atoms, 96 k-points, bands at 155 k-points): 10 s on 16 vCPUs (AMD EPYC).", "r²SCAN single point with band energies, 3 runs (10 atoms, 96 k-points): from 14 s (bands at 21 k-points) to 14 s (bands at 15 k-points) on 4 vCPUs (AMD EPYC), summing to 42 s.", "r²SCAN+SOC single point with band energies (10 atoms, 60 k-points, with a search for the band edges over many further k-points): 14 s on 16 vCPUs (AMD EPYC).", "Together these used 21 vCPU-minutes.", "Of these, the runs added for a study of the band edges with spin–orbit coupling (methods run: r²SCAN, r²SCAN+SOC) used 11 vCPU-minutes.", "A calculation may also rest on runs that weren't added for it."]}}